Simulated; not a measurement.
{"material": "amorphous In₇₄Al₁₃Hf₁₃ oxide", "nominal_atomic_percent": {"Al": 5.07, "Hf": 5.07, "In": 28.85, "O": 61.01}, "how_its_cells_were_made": "The learned potential PET-MAD-S 1.6 cooled 6 melts of about 100 atoms (starting temperature 3200 to 3800 K) at 71 to 250 K/ps, with its pressure corrected to DFT's, to 45% of their starting temperature, and then to 300 K in a few ps. VASP, in r²SCAN+rVV10 without spin, then relaxed each glass's atoms and volume at 0 K. Springs kept the hot anions from pairing. So fast a quench leaves more disorder than a real glass has, and the composition may really crystallise or unmix.", "cell": "Number 3 of 6. One cell's values scatter about the glass's.", "atoms_in_the_cell": {"Al": 5, "Hf": 5, "In": 29, "O": 61}, "structure": {"method": "A learned potential's quench, last relaxed in r²SCAN+rVV10 by our DFT code.", "cubic_cell_side_angstrom": 10.933, "positions_angstrom": {"Al": [[3.64, 7.99, 9.8], [8.67, 9.15, 1.38], [2.94, 10.77, 0.15], [2.97, 7.71, 3.32], [0.04, 0.11, 5.91]], "Hf": [[7.59, 4.97, 7.71], [2.22, 0.33, 3.33], [5.13, 1.95, 4.55], [6.82, 0.01, 6.47], [7.65, 3.72, 1.87]], "In": [[0.83, 5.19, 5.42], [8.85, 5.89, 4.13], [4.38, 0.93, 8.61], [10.75, 8.68, 3.86], [6.75, 8.14, 4.81], [2.99, 4.55, 2.73], [4.12, 3.96, 7.61], [9.1, 7.02, 9.93], [10.12, 3.94, 10.34], [6.02, 7.21, 1.44], [0.86, 2.35, 7.5], [4.77, 2.07, 1.38], [3.48, 10.12, 6.06], [3.73, 6.85, 6.27], [1.08, 9.73, 8.84], [5.35, 10.08, 2.67], [6.22, 7.75, 8.09], [2.37, 3.18, 10.24], [1.37, 5.95, 8.64], [8.37, 10.03, 9.2], [8.28, 0.57, 3.48], [10.71, 3.04, 2.66], [5.78, 5.14, 4.56], [10.47, 0.91, 0.56], [7.34, 2.22, 9.47], [8.83, 2.87, 5.65], [5.12, 4.93, 10.39], [0.15, 6.33, 1.52], [9.71, 8.11, 6.87]], "O": [[6.66, 2.63, 0.49], [1.75, 9.24, 3.08], [0.12, 6.44, 6.95], [6.14, 3.56, 3.23], [3.8, 3.91, 0.9], [10.8, 3.46, 6.1], [6.1, 1.06, 2.7], [0.62, 1.08, 2.47], [1.2, 4.14, 3.65], [4.87, 3.61, 5.7], [10.13, 8.7, 8.9], [2.53, 5.24, 6.74], [6.91, 10.13, 4.44], [3.59, 1.43, 10.57], [0.11, 9.3, 5.79], [8.82, 7.83, 4.95], [3.95, 9.61, 10.35], [4.65, 6.95, 10.83], [4.62, 8.17, 2.81], [5.34, 2.91, 9.06], [8.99, 3.82, 3.72], [3.8, 5.93, 4.08], [1.22, 10.79, 10.66], [8.18, 6.92, 7.69], [3.2, 4.91, 9.37], [0.11, 0.44, 7.65], [0.04, 5.99, 10.37], [1.67, 0.51, 5.27], [7.13, 1.63, 5.15], [6.96, 6.51, 3.37], [4.14, 0.03, 4.28], [8.02, 2.99, 7.61], [8.41, 9.93, 7.12], [4.95, 0.97, 6.51], [2.93, 8.28, 5.11], [0.72, 3.86, 8.91], [0.71, 2.94, 0.61], [5.71, 9.27, 6.57], [7.8, 4.88, 5.69], [5.79, 6.7, 5.99], [6.66, 5.28, 0.88], [4.19, 7.65, 8.15], [9.36, 2.0, 10.0], [10.81, 6.55, 3.7], [2.9, 10.42, 7.97], [5.79, 5.4, 8.36], [6.64, 0.36, 8.65], [1.91, 7.84, 9.42], [9.46, 9.87, 2.78], [8.49, 4.99, 9.52], [7.33, 8.26, 9.82], [9.42, 7.6, 1.07], [2.14, 6.55, 2.14], [2.82, 2.36, 8.1], [8.94, 1.91, 1.99], [9.71, 0.97, 5.05], [9.05, 10.36, 0.16], [3.54, 2.39, 3.24], [6.95, 9.05, 1.7], [9.57, 4.63, 1.42], [3.55, 0.05, 1.77]]}}, "density": {"method": "The volume that VASP's r²SCAN+rVV10 gave after the learned potential's quench.", "known_error": "It was 4% from the measured density (root mean square) in 45 oxide glasses and dense films.", "g_per_cm3": 6.78}, "thermal_conductivity": {"method": "Calculated by the harmonic theory of Allen and Feldman, in r²SCAN+rVV10 without spin, by our plane-wave PAW DFT code. That relaxed the cell's atoms again at its volume, to 0.003 eV/Å, and found its force constants by perturbation theory, at 500 eV and Γ. They were interpolated to 4×4×4 wavevectors, with the long-ranged forces of the Born charges. A mode's diffusivity sums its couplings to the others by the heat flux, and we gave that sum's delta function a Gaussian's standard deviation of 1.1 meV, which is four spacings of the lower half of the modes. The modes have Bose–Einstein statistics, and the structure is frozen at every temperature. Anharmonicity, the long free paths of sound waves, any electrons' heat and a film's interfaces are left out.", "known_error": "It usually reads low, and it failed its check on films. For about 55 bulk oxide glasses at room temperature, it gave a median 0.8 of the measured value, and 0.65 to 1.1 for eight in ten. About a quarter of those were measured as diffusivities, which we multiplied by our own heat capacities. For 19 oxide and nitride films the median was 0.8 too, but that range was 0.5 to 1.6, and it predicted the changes between one laboratory's films no better than assuming none. In–Zn and In–Ga–Zn oxides read 0.45 to 0.75, and no oxide of Hf or Zr could be checked. Other temperatures are nearly unchecked, and the cold values can be much lower still, as Si₃N₄'s was at 100 K.", "at_300_k_w_per_m_k": 0.768, "along_x_y_and_z_at_300_k_w_per_m_k": [0.734, 0.809, 0.762], "by_temperature_w_per_m_k": {"100 K": 0.414, "150 K": 0.554, "200 K": 0.653, "250 K": 0.721, "300 K": 0.768, "400 K": 0.826, "500 K": 0.857, "600 K": 0.875}}, "dielectric_response": {"method": "Perturbation theory in r²SCAN+rVV10 by our DFT code, on a shifted 2×2×2 mesh, with the ions' part from the harmonic modes at Γ. One soft mode can dominate that part in a cell.", "known_error": "These weren't themselves checked against measurements. In 356 oxide cells both constants were a median 2% above those of a method in VASP, whose static constant erred by about 25% against measured oxides. That one was 1.6 to 1.8 times too high for five of nine films with much La or Zr, and only 0.4 to 0.6 of the four highest measured constants, those of Nb₂O₅, SrTa₂O₆, LaLuO₃ and a bismuth borate.", "electronic_dielectric_constant": 4.19, "static_dielectric_constant": 14.6, "mean_born_charges_e": {"Al": 2.8, "Hf": 4.72, "In": 3.26, "O": -2.17}}, "notes_on_the_results": {"remarks": ["2 of the 6 melts showed Bragg peaks at first, and ended amorphous only when cooled again, faster."]}, "run_times": ["r²SCAN+rVV10 relaxation, perturbation theory with a field and Allen–Feldman sums in our DFT code (100 atoms): 690 s on 16 vCPUs (AMD EPYC)."]}